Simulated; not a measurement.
{"formula": "Y6MgRu5", "space_group": "Immm", "property": "plasma frequency and Fermi velocity", "method": {"name": "r²SCAN", "program": "The DFT code and BoltzTraP2 26.3.1", "known_error": "In our tests on 28 metals, its plasma frequencies missed the measured ones by 13% in the median and were mostly too high, most of all in the magnets Fe and FeSn, at 1.7 and 2.6 times the measured."}, "notes": ["BoltzTraP2 interpolated the bands from 980 irreducible k-points. The sums over the Fermi surface are at 300 K, without spin–orbit coupling. The plasma frequency is Drude's, unscreened. All electrons are taken to have one mean free path λ, which isn't calculated. Correlations that make electrons heavier are left out."], "values": {"plasma_frequency_eV": 4.1, "rms_fermi_velocity_1e5_m_per_s": 4.84, "resistivity_times_mean_free_path_1e-16_ohm_m2": 15.1, "lowest_plasma_frequency_eV": 3.85, "highest_plasma_frequency_eV": 4.24, "resistivity_times_mean_free_path_along_best_axis_1e-16_ohm_m2": 13.6, "resistivity_times_mean_free_path_along_worst_axis_1e-16_ohm_m2": 16.9}, "structure": {"cell": {"a": 4.876, "b": 6.925, "c": 14.526}, "sites": [["Y", "4g", 0, 0.2673, 0], ["Y", "8l", 0, 0.2413, 0.3268], ["Mg", "2b", 0, 0.5, 0.5], ["Ru", "2c", 0.5, 0.5, 0], ["Ru", "4i", 0, 0, 0.1614], ["Ru", "4j", 0.5, 0, 0.3333]], "relaxed_in": "r²SCAN", "starting_structure": "a calculated one from the Alexandria database"}, "ground_state": {"method": "r²SCAN", "program": "dft", "energy_above_hull_meV_per_atom": 31, "magnetic_order": "none"}, "notes_on_the_results": {"notes": ["The plasma frequency is 4.24 eV along a, 4.20 along b and 3.85 along c, with a root mean square of 4.10. On their own k-mesh, these sums have 0.56 states per eV and atom at the Fermi level.", "The resistivity times λ is 13.6 × 10⁻¹⁶ Ω m² along a, 15.4 along b and 16.9 along c, with a harmonic mean of 15.1."]}, "run_times": {"this_property": ["r²SCAN single point with band energies, 7 runs (12 atoms, 192 k-points): from 9 s (bands at 65 k-points) to 56 s (bands at 320 k-points) on 16 vCPUs, summing to 3.2 min.", "BoltzTraP2, band interpolation and Boltzmann transport, 4 runs (12 atoms, 7 bands): from 4 s (65 irreducible k-points) to 8 s (980 irreducible k-points) on 4 vCPUs (AMD EPYC), summing to 22 s.", "Together these used 53 vCPU-minutes."]}}